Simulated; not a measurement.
{"formula": "In4Sn3O12", "space_group": "P1", "property": "point defect", "of": {"defect": "In on Sn's site", "site": ["Sn", "1a", 0.2558, 0.0831, 0.5444]}, "method": {"name": "r²SCAN supercell at one k-point, searched from several starting structures in PBEsol, corrected for its size, and set against HSE06's band edges", "program": "VASP 6.6.1, with our DFT code for the band edges and the permittivity, and pydefect 0.10.1 for the correction", "known_error": "This sort of defect wasn't checked systematically, but donors' levels deeper than 0.1 eV were 0.4 eV from measured ones on average, and anion vacancies' 0.6 eV, and localised holes were up to 0.8 eV too deep; formation energies were 0.5 eV off for Schottky and Frenkel pairs, nearly all in halides, and a like calculation of neutral oxygen vacancies was 0.8 eV off."}, "notes": ["The remaining notes are on the crystal's structure and ground state.", "The gap of an oxide of Zn, Cd, In or tetravalent Sn in r²SCAN is often half the real one."], "caution": "Some of these results are doubtful; see the notes after them.", "values": {"host_band_gap_eV": 2.75, "stable_charges": [1, 0, -1], "transition_levels": [{"charges": "+1/0", "above_valence_band_eV": null, "below_conduction_band_eV": null}, {"charges": "0/-1", "above_valence_band_eV": 0.93, "below_conduction_band_eV": 1.81, "kind": "hole localised at the defect"}], "formation_energy_with_fermi_level_at_valence_band_top_eV": {"+1": 1.1, "0": 1.62, "-1": 2.55}, "formation_energy_with_fermi_level_in_mid_gap_eV": 1.17, "growth_for_these_energies": {"favours_the_defect": "most", "chemical_potentials_from_elements_at_0_K_eV": {"In": -2.98, "Sn": -3.41}, "in_equilibrium_with": ["the phases into which the crystal would decompose, in its place", "O₂ gas at 1000 K and 1 bar", "solid In₂O₃ from the Materials Project"]}, "opposite_growth": {"chemical_potentials_from_elements_at_0_K_eV": {"In": -0.42, "Sn": 0.0}, "in_equilibrium_with": ["the phases into which the crystal would decompose, in its place", "elemental Sn", "solid SnO₂ from the Materials Project"], "adds_to_formation_energy_eV": 0.85}, "unpaired_electrons": {"+1": 0, "0": 1, "-1": 0}, "capture_of_a_carrier": {"charge_before": 0, "captures": "electron", "zero_phonon_line_eV": 1.81, "relaxation_energy_eV": 1.05, "mean_phonon_energy_meV": 47, "huang_rhys_factor": 22.3, "classical_barrier_to_nonradiative_capture_eV": 0.14, "emission_peak_if_radiative_eV": 0.76, "emission_width_at_300_K_eV": 0.62}}, "structure": {"cell": {"a": 6.184, "b": 6.242, "c": 6.273, "alpha": 99.47, "beta": 99.46, "gamma": 99.46}, "sites": [["In", "1a", 0, 0, 0], ["In", "1a", 0.0924, 0.5525, 0.2547], ["In", "1a", 0.5343, 0.2897, 0.18], ["In", "1a", 0.7058, 0.8153, 0.4666], ["Sn", "1a", 0.2558, 0.0831, 0.5444], ["Sn", "1a", 0.3968, 0.6902, 0.8627], ["Sn", "1a", 0.7922, 0.3746, 0.7243], ["O", "1a", 0.0781, 0.5859, 0.9063], ["O", "1a", 0.2159, 0.2647, 0.294], ["O", "1a", 0.3022, 0.7595, 0.5544], ["O", "1a", 0.3403, 0.0032, 0.9568], ["O", "1a", 0.4521, 0.373, 0.7511], ["O", "1a", 0.478, 0.6252, 0.1739], ["O", "1a", 0.574, 0.105, 0.4609], ["O", "1a", 0.7147, 0.7684, 0.8058], ["O", "1a", 0.8106, 0.2736, 0.0248], ["O", "1a", 0.8144, 0.4975, 0.4479], ["O", "1a", 0.9856, 0.1179, 0.6822], ["O", "1a", 0.9841, 0.8667, 0.2874]], "relaxed_in": "r²SCAN", "starting_structure": "a calculated one from the Materials Project"}, "ground_state": {"method": "r²SCAN", "program": "our DFT code", "energy_above_hull_meV_per_atom": 40, "magnetic_order": "none"}, "notes_on_the_results": {"notes": ["Charges from +3 to −1 were calculated, in a supercell of 76 atoms whose images lie 9.5 Å apart. There, at one mean-value k-point, away from Γ, VASP relaxed 15 defect structures with PBEsol, and then, with r²SCAN, the best at each charge that the defect held. A relaxation stops, often at its first step in the second functional, once it is predicted to gain under 4 meV more in the first or 8 meV in the second, and that gain is counted. One that runs out of steps may have up to 50 meV left. The size correction (after Kumagai and Oba) uses a static permittivity of 15.9 to 19.7 by axis. Of three sites it is on the one that is lowest at a charge of −1, by 0.01 and 0.58 eV in PBEsol. Its other charges were started only there, and on another site its levels may differ.", "Aligned by the mean electrostatic potential, HSE06's valence-band top lies 0.78 eV below r²SCAN's, and its conduction-band bottom 0.17 eV above r²SCAN's, whose gap is 1.80 eV with the supercell's settings. These values leave out spin–orbit coupling, which hardly changes the ground state's gap. Unless it is said below, a deep level stays put while those edges move, so its depth changes by that edge's shift.", "The level (+1/0) isn't settled, since if the localised hole comes out too deep, it comes out too near the valence band. The crossing (+1/−1) doesn't depend on that, and lies 0.73 eV above the valence-band top. At the level (0/−1) the hole is localised on a single O (one with 3 In and 1 Sn neighbours). Its energy is taken from the orbital that it empties, in the distorted cell with that orbital filled, since r²SCAN would spread it out, and moves with the valence-band top from r²SCAN to HSE06.", "At a charge of −1, it has 6 O at 2.11 to 2.30 Å, where Sn had 6 O at 2.03 to 2.21 Å. At a charge of +1, it has 6 O at 2.05 to 2.37 Å, where Sn had 6 O at 2.03 to 2.21 Å (of which 1 O is now 2.73 Å away), and lies 0.3 Å off the site, and one O atom has moved 1.2 Å off its site. At a charge of 0 the defect has the localised hole. 73% of its orbital is on one O. The O's bond to Sn, of 2.04 Å, lengthens by 0.06 Å, and its 3 bonds to In, of 2.15 to 2.49 Å, lengthen by between 0.04 and 0.39 Å. The O moves 0.24 Å relative to those neighbours.", "These energies put the crystal 40 meV per atom above its competing phases of other formulas, so it is taken as level with them, which narrows the chemical potentials' range or fixes them.", "At a charge of 0 the defect can capture an electron from the conduction-band bottom, which frees 1.81 eV. The atoms then move, by 3.2 amu^½ Å in mass-weighted distance, and give 1.05 eV to phonons, so the emission peaks at 0.76 eV. Of that relaxation, 0.32 eV is the correction for the cell's size, mostly for the ions' polarisation beyond it. The motion and its forces are only those within the cell. By the forces that set off that motion, the phonons' mean energy is 47 meV, and so the Huang–Rhys factor is 22. That makes the band 0.53 eV wide at half its height in the cold, and 0.62 eV at 300 K. The two states' parabolas cross 0.14 eV up, which is the classical barrier to capture without light. Any error in HSE06's gap passes into these energies. Stiff modes rule the phonons' mean energy, so the Huang–Rhys factor is a lower bound. In our tests in GaN, this method's emission peaks were 0.15 to 0.9 eV too low.", "By this method a hole also traps itself in the perfect crystal, by 0.64 eV, so no more than the rest of its depth binds it to the defect.", "These numbers aren't settled, and are only for information. Counted from the valence-band top, the runs put the level (+1/0) at 0.52 eV.", "O₂ is taken as no richer than at 1000 K and 1 bar, and all else is at 0 K. With the Fermi level less than 0.20 eV below the conduction-band bottom its energy is below zero, so it would form until it had pushed the Fermi level back.", "The charge 0 is stable by only 0.21 eV, which is within this method's error, so it may not be stable at all. This In has no valence electron left to give once the defect's charge is −1, so at +1 the further holes are on the host's atoms, some of which may have formed a new bond. Only the nearest neighbours are listed, so longer bonds may be left out. HSE06 often makes so wide a gap too narrow, by a few tenths of an eV or, in the widest, by over 2 eV, so levels may lie further from one edge or both than is given, and one just inside the true gap may be missed. The edges' error also passes into the formation energies of charged states, and of those with a shallow or localised carrier.", "Another form of this crystal is 1 meV per atom lower, so this one may be unstable to a distortion that this supercell can't hold."]}, "run_times": {"this_property": ["Our DFT code, r²SCAN single point (19 atoms, 48 k-points): 17 s on 4 vCPUs (AMD EPYC).", "Our DFT code, HSE06 single point with band energies (19 atoms, 48 k-points, bands at 1 k-point): 2.6 min on 16 vCPUs (AMD EPYC).", "Our DFT code, r²SCAN single point with band energies (19 atoms, 100 k-points, bands at 4 k-points): 13 s on 16 vCPUs (AMD EPYC).", "Our DFT code, r²SCAN DFPT Γ-point phonons, permittivity and Born charges with their ground state (19 atoms, 75 k-points, further k-points of its own for the field's response): 5.1 min on 16 vCPUs (AMD EPYC).", "pydefect, finite-size charge corrections, 23 runs: 2 to 4 s each on 4 vCPUs, summing to 60 s.", "Its runs, timed or not, include those on the perfect crystal, and any on an element, but not those behind its hull of competing phases."]}}